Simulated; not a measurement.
{"material": "amorphous Ga₀.₉Ta₀.₁O₁.₆ on 4H-SiC", "family": "amorphous insulators on GaN and silicon carbide", "design": {"channel": "4H-SiC", "host": "Ga", "guest": "Ta", "share": 0.1, "nitrogen": 0}, "what": "band alignment of amorphous Ga₀.₉Ta₀.₁O₁.₆ on 4H-SiC(0001)", "method": "The line-up is the mean of 10 stacks in r²SCAN, and the insulator's edges are the median of 6 vibrating cells in dielectric-dependent PBE0. All were quenched with the learned potential PET-MAD. The channel's edges are HSE06's, with spin–orbit coupling. The code is our DFT code, but for the channel's lattice and spin–orbit shift and the permittivity, which are VASP's. The interfaces are abrupt, with no interlayer. A stack has a gap if r²SCAN gives it over 0.3 eV at its one k-point. The others are averaged in, and the barriers are unsound if they are the majority. The optical permittivity is from r²SCAN in VASP.", "check_against_measurements": {"summary": "Barriers for holes were compared with 18 photoemission values from three groups, mostly of simple oxides on GaN. A change of insulator within one group's values was 0.63 eV off, against 1.03 eV for predicting no change, but among the metal oxides alone it was hardly better than predicting no change. Barriers for electrons failed the same check (1.6 eV off, no better than no change), and oxynitrides, the interface's own dipole and the other properties are unchecked.", "properties": {"barrier for holes": {"bar": "missed, with an error in a change of 0.63 eV, where 0.5 was allowed and predicting no change gives 1.03", "least_change_taken_as_resolved": "0.65 eV"}}, "failed": {"barrier for electrons": "an error in a change of 1.63 eV, against a bar of 0.50 and 1.60 for predicting no change"}}, "known_limit": "Against 12 measured cases on GaN and SiC, ten of this method's conduction edges were within about 0.8 eV, as often high as low. MgO's was about 3 eV too low, and that of an oxide of Al and Ti 1.5 eV too high. So a change in the barrier for electrons between insulators was no better than predicting none.", "caveats": ["By our own rule, a cell is partly crystallised if its cations' strongest Bragg peak is over half a perfect crystal's. Glassy ones have 0.15 to 0.4 of it, and some lie between.", "The hybrid's gaps of these glasses can miss those of real films by about 2 eV either way. Silica's is 9.9 eV against a measured 8.9 (Afanas'ev and Stesmans, 2000), and MgO's barriers on GaN are 2.3 eV for holes and 0.1 for electrons, against a measured 1.2 and 2.8 (Supardan and colleagues, 2019)."], "percent_of_stacks_with_a_gap": 100.0, "channel_gap_ev": 3.137, "values": {"electron_barrier_ev": -0.779, "hole_barrier_ev": 2.641, "insulator_gap_ev": 4.999, "density_g_cm3": 5.437, "optical_permittivity": 3.499}, "standard_errors_of_sampling": {"electron_barrier_ev": 0.106, "hole_barrier_ev": 0.119, "insulator_gap_ev": 0.067, "density_g_cm3": 0.039, "optical_permittivity": 0.024}, "partly_crystallised_but_counted_with_the_rest": {"stacks": "0 of 10", "cells_of_the_glass": "0 of 6"}, "definitions": "The barrier for holes is the channel's valence edge less the insulator's, and that for electrons is the insulator's conduction edge less the channel's. By our own rule, the glass's valence edge passes over one filled level for every 20 anions, which in oxides usually puts it 0.2 to 0.7 eV under the highest, and with nitrogen can put it further. Its conduction edge passes over up to as many empty levels that are spread over fewer than ten atoms.", "run_times": ["r²SCAN and HSE06 on the channel's crystal in our DFT code (8 atoms): 8 s on 16 vCPUs (Intel Xeon).", "melt, quench and vibrations of the glass with PET-MAD, 6 runs (120 atoms): 2,611 to 5,065 s each on 4 vCPUs (AMD EPYC).", "r²SCAN relaxation of the glass in our DFT code, 6 runs (120 atoms): 136 to 478 s each on 16 vCPUs (AMD EPYC, Intel Xeon).", "levels of the glass in our DFT code, once with HSE06 and twice with dielectric-dependent PBE0, 6 runs (120 atoms): 366 to 683 s each on 16 vCPUs (AMD EPYC).", "melt and quench of the insulator on the channel with PET-MAD, 10 runs (289 atoms): 728 to 1,948 s each on 16 vCPUs (AMD EPYC, Intel Xeon).", "r²SCAN relaxation of the stack in our DFT code, 10 runs (385 atoms): 192 to 525 s each on 16 vCPUs (AMD EPYC, Intel Xeon)."]}